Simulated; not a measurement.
{"formula": "Ca2Pd4Bi3", "space_group": "Cmce", "property": "Bader charges", "method": {"name": "r²SCAN, with Bader's analysis of the density", "program": "our DFT code", "known_error": "In our tests on over 100 crystals, our DFT code's and VASP's mean charges of an element differed by 0.01 e in the median, and by about 0.3 e at most, in perchlorates, where our DFT code's match a calculation with all the electrons."}, "notes": ["Sites are numbered by element in the order of the structure's list, and are given only where an element's atoms differ by 0.05 e or more.", "A Bader charge is not an oxidation state: in a salt it's usually smaller, and in an alloy it also counts how the atoms share the space.", "Our own script averages the atoms' charges, and gives any maximum of the density on a bond between two like atoms of a non-metal or metalloid to those atoms.", "Electrons between the atoms, as in an electride, count as an atom's unless the density has a maximum there.", "The values leave out spin–orbit coupling."], "values": {"mean_charges_e": {"Ca": 1.42, "Pd": -0.68, "Bi": -0.04}, "charges_of_unlike_sites_e": {"Bi1": -0.17, "Bi2": 0.02}, "mean_basin_volumes_Å3": {"Ca": 14.9, "Pd": 23.0, "Bi": 27.4}}, "structure": {"cell": {"a": 6.391, "b": 17.136, "c": 7.444}, "sites": [["Ca", "8f", 0, 0.0986, 0.4093], ["Pd", "8e", 0.25, 0.4244, 0.25], ["Pd", "8f", 0, 0.1627, 0.0136], ["Bi", "4a", 0, 0, 0], ["Bi", "8e", 0.25, 0.2574, 0.25]], "relaxed_in": "r²SCAN", "starting_structure": "a calculated one from the Alexandria database"}, "ground_state": {"method": "r²SCAN", "program": "our DFT code", "energy_above_hull_meV_per_atom": 48, "magnetic_order": "none"}, "run_times": {"this_property": ["Our DFT code, r²SCAN single point with Bader charges (18 atoms, 216 k-points): 41 s on 16 vCPUs (Intel Xeon)."]}}